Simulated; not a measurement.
{"formula": "MnSb2", "space_group": "Pnnm", "property": "Mössbauer parameters", "of": {"nucleus": "121Sb"}, "method": {"name": "r²SCAN", "program": "dft", "known_error": "In our tests its isomer shifts missed 16 measured ones by 0.5 mm/s on average, and its quadrupole couplings missed 83 measured ones of various elements, three of them Sb's, by 10% in the median."}, "notes": ["The parameters are for atoms at rest. Velocities are for the γ ray of 37.13 keV. The coupling is eQVzz, for the ground level's tabulated quadrupole moment Q of −543 mb (Stone, IAEA, INDC(NDS)-0833, 2021).", "The hyperfine field rests on the calculated magnetic order, leaves out its orbital and dipolar parts, and isn't given as a value. At Sb in Pd₂MnSb it was 15% too large (Phys. Rev. C 13, OSTI 7362589).", "The isomer shift is against InSb, from the density at the nucleus by a straight line that is fitted to the measured shifts of 16 sites. In our tests that line put InSb itself at +0.47 mm/s, and not at zero. How well it ranks similar crystals hasn't been tested.", "Spin–orbit coupling is left out, which can move the gradients at and beside Sb. In our tests it moved some heavy elements' by next to nothing, and Bi's in Bi₂Se₃ by over half.", "The gradients are those of the magnetic state, whose order, uneven filling of the orbitals or slight distortion can give a site a gradient or an asymmetry that the structure's symmetry forbids.", "Where the asymmetry is near 1, the signs and Vzz's axis say little.", "A range runs over a site's atoms, which the magnetic state makes differ.", "The remaining notes are on the crystal's structure and ground state.", "r²SCAN can give a metal moments that are too large, or that the real one lacks, and can choose the wrong order.", "r²SCAN's large moments on Mn made several metals' volumes over 5% too large in our tests."], "caution": "The crystal's structure or ground state is in some doubt; see the notes after the results.", "values": {"sites": {"Sb": {"isomer_shift_mm_per_s": {"from": -0.87, "to": -0.51}, "quadrupole_coupling_mm_per_s": -7.17, "Vzz_1e21_V_per_m2": 16.4, "asymmetry": {"from": 0.69, "to": 0.92}, "Vzz_axis": "towards a neighbouring Sb", "contact_hyperfine_field_T": null}}}, "structure": {"cell": {"a": 5.67, "b": 6.761, "c": 3.805}, "sites": [["Mn", "2a", 0, 0, 0], ["Sb", "4g", 0.1945, 0.3669, 0]], "relaxed_in": "r²SCAN", "starting_structure": "a calculated one, made by putting other elements into a structure from the Materials Project or the Crystallography Open Database and relaxing it with the learned potential PET-OMat"}, "ground_state": {"method": "r²SCAN", "program": "dft", "energy_above_hull_meV_per_atom": 48, "magnetic_order": "antiferromagnetic"}, "notes_on_the_results": {"notes": ["At Sb the calculation gives a contact hyperfine field of size 10.3 to 29.2 T.", "By Löwdin's projections, Sb's valence shell holds 1.77 s and 3.54 p electrons, of which the p orbital along the axis of Vzz holds 1.03 electrons, and the two across it 1.26 each on average. These counts move charge from anions to cations, so they compare only between sites with like neighbours, and to about 0.03 electron. In our tests such counts followed large changes of a gradient, but not always those of about 10%. In a few test crystals an s electron was worth about −19 mm/s of shift, and a p electron +1.", "The remaining notes are on the crystal's structure and ground state.", "The crystal's relaxation moved far from the starting structure.", "Another structure of this formula, one built by analogy in space group Pnnm too, with much the same sites, lies 13 meV per atom below the crystal.", "A non-collinear magnetic order, of which none was calculated, is likely to be lower."]}, "run_times": {"this_property": ["r²SCAN single point with electric field gradients, 2 runs (12 atoms, spin-polarised): 26 s (294 k-points) and 59 s (648 k-points) on 16 vCPUs (AMD EPYC).", "r²SCAN single point (12 atoms, 324 k-points, spin-polarised): 43 s on 16 vCPUs (AMD EPYC).", "Together these used 34 vCPU-minutes."]}}